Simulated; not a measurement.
{"formula": "Rb4As2Se5", "space_group": "Cm", "property": "spin–orbit splittings at the band edges", "method": {"name": "r²SCAN with spin–orbit coupling", "program": "dft", "known_error": "In our tests on 11 semiconductors with no atom heavier than tellurium, r²SCAN's split-off energies were typically 5% under the measured ones (in Carrier and Wei, arXiv:cond-mat/0403409), while its gaps are usually too narrow, and its spin splittings have had only one test against measurement (Sakano et al., arXiv:1205.3005)."}, "notes": ["The bands, and so the gap, were made self-consistent with spin–orbit coupling, with no atom moved.", "Coordinates of k are in the reciprocal axes of the conventional cell.", "The remaining notes are on the crystal's structure and ground state.", "The gap in r²SCAN+rVV10 is typically 20 to 30% too narrow, by our tests."], "values": {"r²SCAN_gap_without_the_coupling_eV": 1.99, "r²SCAN_gap_with_the_coupling_eV": 1.92, "valence_top_at": "near k = (1, 0.08, −0.5)", "conduction_bottom_at": "near k = (0.79, 0, 0.2)", "valence_spin_splitting_meV": 35, "conduction_spin_splitting_meV": 51}, "structure": {"cell": {"a": 11.124, "b": 7.94, "c": 9.468, "beta": 106.3}, "sites": [["Rb", "2a", 0, 0, 0], ["Rb", "2a", 0.1314, 0, 0.5921], ["Rb", "2a", 0.3533, 0, 0.341], ["Rb", "2a", 0.6767, 0, 0.6265], ["As", "2a", 0.4524, 0, 0.8667], ["As", "2a", 0.7096, 0, 0.2527], ["Se", "2a", 0.6803, 0, 0.9861], ["Se", "4b", 0.0933, 0.2647, 0.2924], ["Se", "4b", 0.4284, 0.2285, 0.7001]], "relaxed_in": "r²SCAN+rVV10", "starting_structure": "a calculated one from the Alexandria database"}, "ground_state": {"method": "r²SCAN+rVV10", "program": "dft", "energy_above_hull_meV_per_atom": 32, "magnetic_order": "none"}, "notes_on_the_results": {"notes": ["Without the coupling, neither edge is a threefold level that lies clear of the other bands, so no split-off energy is given.", "Spins at the valence edge: the band's two branches lie 35 meV apart. The edge lies 0.066 Å⁻¹ from the zone-boundary point k = (1, 0, −0.5), where time reversal makes them meet, and 19 meV higher than the band there. The mean of the two branches is higher at the edge too, and without the coupling the edge already lies 0.07 Å⁻¹ from that point. So it has been moved by something besides the splitting, and no linear coefficient describes it. Close to that point the band's branches part by 2αk, with α of 0.52 eV Å along [0 1 0], 0.05 roughly along [1 0 3], and next to nothing at right angles to both, which doesn't count as the edge's.", "Spins at the conduction edge: the band's two branches lie 51 meV apart. The edge lies 0.156 Å⁻¹ from the zone-boundary point k = (1, 0, 0), where time reversal makes them meet, and 42 meV lower than the band there. The mean of the two branches is lower at the edge too, and without the coupling the edge already lies 0.15 Å⁻¹ from that point. So it has been moved by something besides the splitting, and no linear coefficient describes it. Close to that point the band's branches part by 2αk, with α of 0.42 eV Å roughly along [0 0 1], 0.07 along [0 1 0], and next to nothing at right angles to both, which doesn't count as the edge's.", "The remaining notes are on the crystal's structure and ground state.", "The crystal lies 32 meV per atom above another structure of this formula, one built by analogy with a form of K₄As₂Se₅, in space group P2_1/c."]}, "run_times": {"this_property": ["r²SCAN single point, 2 runs (11 atoms): 15 s (30 k-points) and 28 s (96 k-points) on 4 vCPUs (Intel Xeon).", "r²SCAN single point with band energies, 2 runs (11 atoms, 30 k-points): 12 s (bands at 46 k-points) and 21 s (bands at 62 k-points) on 16 vCPUs.", "r²SCAN single point with band energies (11 atoms, 30 k-points, bands at 15 k-points): 46 s on 4 vCPUs (Intel Xeon).", "r²SCAN+SOC single point with band energies (11 atoms, 30 k-points, with a search for the band edges over many further k-points): 50 s on 16 vCPUs (AMD EPYC).", "Together these used 28 vCPU-minutes."]}}